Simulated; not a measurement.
{"series": "RuCl4* → RuCl3* + Cl*, on the clean faces of conductors", "what_changes": "the face", "about": "These values are gathered from the members' own records, and the series may have further members that aren't given here. A pair of members is compared in the methods that have both. The methods disagree on it if two put it in opposite orders, each by more than any stated margin, and it's otherwise too close to tell if one is within that margin. Signs are counted likewise. A percentage is null where the mean size is within the margin. Agreement between methods doesn't show that they're right.", "quantities": [{"quantity": "the reaction's energy, in eV", "methods_and_checks": ["Plane-wave PAW DFT. rev-vdW-DF2 made the structures and vibrations, from starts that learned potentials proposed, and r²SCAN+rVV10, optB88-vdW and RPBE are single points on those structures. optB88-vdW is close kin to rev-vdW-DF2, so their agreement shows little, and RPBE has no dispersion, so it binds large fragments too weakly. A star marks what is adsorbed. Each fragment is alone in its cell on a clean face, where a film that grows is crowded and rough. Energies are electronic, with no zero-point energy unless they say so. Against 9 binding energies of H, O and small molecules on Ru, Rh and Ir, derived from measurements, the mean absolute error was 0.33 eV (29% of the mean size) in rev-vdW-DF2, 0.49 (43%) in r²SCAN+rVV10, 0.33 (29%) in optB88-vdW and 0.29 (25%) in RPBE. In rev-vdW-DF2, all of them were too strong. RPBE's error is mostly that of NH₃ and two alkanes, which it binds too weakly or not at all. In rev-vdW-DF2, 7 differences between them of over 0.2 eV (0.61 on average) were 25% off, and 100% had the right sign. So rev-vdW-DF2 missed our pass mark (0.2 eV and 25%, with differences under 50% off and 85% right in sign). Trends between faces are barely tested. No measured case had a halogen, a precursor or a large ligand, or was on Mo or a compound. In all 26 whole reactions that were checked against tabulated enthalpies (of metal halides, carbonyls and RuO₄), all four methods put the way from the gaseous precursor to the film too far uphill, by a mean 1.6 to 1.9 eV a molecule (47% to 57% of the mean size). Their spread doesn't show this error, and how it's shared among the steps is unknown."], "members": [{"member": "CsCl-type RuSi(110)", "rev-vdW-DF2": 0.02, "r²SCAN+rVV10": 0.07, "optB88-vdW": 0.02, "RPBE": -0.29}, {"member": "Ru(0001)", "rev-vdW-DF2": -0.07, "r²SCAN+rVV10": 0.03, "optB88-vdW": -0.04, "RPBE": -0.12}, {"member": "RuAl(100)", "note": "RuCl3* is 0.34 eV higher in rev-vdW-DF2 in the lowest pose found with no bond past the usual limit.", "rev-vdW-DF2": -0.22, "r²SCAN+rVV10": 0.02, "optB88-vdW": -0.29, "RPBE": -0.48}, {"member": "RuAl(110)", "rev-vdW-DF2": 0.3, "r²SCAN+rVV10": 0.3, "optB88-vdW": 0.38, "RPBE": 0.44}], "agreement": {"margin": 0.05, "all methods but RPBE": {"on_each_member's_sign": {"agree": 1, "disagree": 0, "too_close_to_tell": 3}, "on_each_pair's_order": {"agree": 3, "disagree": 0, "too_close_to_tell": 3}}, "all methods": {"on_each_member's_sign": {"agree": 1, "disagree": 1, "too_close_to_tell": 2}, "on_each_pair's_order": {"agree": 3, "disagree": 1, "too_close_to_tell": 2}}, "r²SCAN+rVV10 against rev-vdW-DF2": {"on_each_member's_sign": {"agree": 1, "disagree": 0, "too_close_to_tell": 3}, "on_each_pair's_order": {"agree": 3, "disagree": 0, "too_close_to_tell": 3}, "mean_difference": 0.0975, "mean_absolute_difference_as_percent_of_the_mean_size": 63.9, "mean_absolute_difference_in_changes_between_members_as_percent_of_their_mean_size": 46.7}, "optB88-vdW against rev-vdW-DF2": {"on_each_member's_sign": {"agree": 2, "disagree": 0, "too_close_to_tell": 2}, "on_each_pair's_order": {"agree": 6, "disagree": 0}, "mean_difference": 0.01, "mean_absolute_difference_as_percent_of_the_mean_size": 29.5, "mean_absolute_difference_in_changes_between_members_as_percent_of_their_mean_size": 29.1}, "RPBE against rev-vdW-DF2": {"on_each_member's_sign": {"agree": 3, "disagree": 0, "too_close_to_tell": 1}, "on_each_pair's_order": {"agree": 5, "disagree": 1}, "mean_difference": -0.12, "mean_absolute_difference_as_percent_of_the_mean_size": 124.6, "mean_absolute_difference_in_changes_between_members_as_percent_of_their_mean_size": 94.5}}}, {"quantity": "the barrier, as the rise from the reactants to the highest of them, the top and the products, in eV", "methods_and_checks": ["Plane-wave PAW DFT. rev-vdW-DF2 made the structures and vibrations, from starts that learned potentials proposed, and r²SCAN+rVV10, optB88-vdW and RPBE are single points on those structures. optB88-vdW is close kin to rev-vdW-DF2, so their agreement shows little, and RPBE has no dispersion, so it binds large fragments too weakly. A star marks what is adsorbed. Each fragment is alone in its cell on a clean face, where a film that grows is crowded and rough. Energies are electronic, with no zero-point energy unless they say so. Against 15 barriers of small molecules on Ru, Rh, Ir and NiAl, derived from measurements (three are those of functionals that match molecular beams, one of them RPBE), the mean absolute error was 0.41 eV (46% of the mean size) in rev-vdW-DF2, 0.50 (55%) in r²SCAN+rVV10, 0.35 (39%) in optB88-vdW and 0.16 (18%) in RPBE. On average rev-vdW-DF2 put the 7 from the gas 0.56 eV (77%) too low, the 5 splittings on the surface 0.29 eV (31%) too low and the 3 recombinations 0.28 eV (22%) too high. In rev-vdW-DF2, 29 differences between them of over 0.2 eV (0.87 on average) were 58% off, and 86% had the right sign. So rev-vdW-DF2 missed our pass mark (0.2 eV and 25%, with differences under 50% off and 85% right in sign). RPBE met it. Trends between faces are barely tested. No measured case had a halogen, a precursor or a large ligand, or was on Mo or a silicide. In all 26 whole reactions that were checked against tabulated enthalpies (of metal halides, carbonyls and RuO₄), all four methods put the way from the gaseous precursor to the film too far uphill, by a mean 1.6 to 1.9 eV a molecule (47% to 57% of the mean size). Their spread doesn't show this error, and how it's shared among the steps is unknown."], "members": [{"member": "CsCl-type RuSi(110)", "note": "Further bonds part past its top. Each method takes the free molecule at its own lowest spin, with 0 unpaired electrons in rev-vdW-DF2, but 4 in r²SCAN+rVV10. On the surface they all began from rev-vdW-DF2's spin, so one that favours another may bind it too weakly, by up to several tenths of an eV.", "rev-vdW-DF2": 0.36, "r²SCAN+rVV10": 0.35, "optB88-vdW": 0.39, "RPBE": 0.33}, {"member": "Ru(0001)", "note": "Further bonds part past its top. Each method takes the free molecule at its own lowest spin, with 0 unpaired electrons in rev-vdW-DF2, but 4 in r²SCAN+rVV10. On the surface they all began from rev-vdW-DF2's spin, so one that favours another may bind it too weakly, by up to several tenths of an eV. On PET-MAD the molecule broke as it landed in 47 of 112 tries, so it probably also has a faster way to split than this one.", "rev-vdW-DF2": 0.25, "r²SCAN+rVV10": 0.3, "optB88-vdW": 0.27, "RPBE": 0.28}, {"member": "RuAl(100)", "note": "RuCl3* is 0.34 eV higher in rev-vdW-DF2 in the lowest pose found with no bond past the usual limit. Each method takes the free molecule at its own lowest spin, with 0 unpaired electrons in rev-vdW-DF2, but 4 in r²SCAN+rVV10. On the surface they all began from rev-vdW-DF2's spin, so one that favours another may bind it too weakly, by up to several tenths of an eV.", "rev-vdW-DF2": 0.53, "r²SCAN+rVV10": 0.57, "optB88-vdW": 0.47, "RPBE": 0.47}, {"member": "RuAl(110)", "note": "Each method takes the free molecule at its own lowest spin, with 0 unpaired electrons in rev-vdW-DF2, but 4 in r²SCAN+rVV10. On the surface they all began from rev-vdW-DF2's spin, so one that favours another may bind it too weakly, by up to several tenths of an eV. On PET-MAD the molecule broke as it landed in 12 of 112 tries, so it probably also has a faster way to split than this one.", "rev-vdW-DF2": 0.51, "r²SCAN+rVV10": 0.47, "optB88-vdW": 0.5, "RPBE": 0.5}], "agreement": {"margin": 0.05, "all methods but RPBE": {"on_each_member's_sign": {"agree": 4, "disagree": 0}, "on_each_pair's_order": {"agree": 4, "disagree": 0, "too_close_to_tell": 2}}, "all methods": {"on_each_member's_sign": {"agree": 4, "disagree": 0}, "on_each_pair's_order": {"agree": 4, "disagree": 0, "too_close_to_tell": 2}}, "r²SCAN+rVV10 against rev-vdW-DF2": {"on_each_member's_sign": {"agree": 4, "disagree": 0}, "on_each_pair's_order": {"agree": 4, "disagree": 0, "too_close_to_tell": 2}, "mean_difference": 0.01, "mean_absolute_difference_as_percent_of_the_mean_size": 8.5, "mean_absolute_difference_in_changes_between_members_as_percent_of_their_mean_size": 32.3}, "optB88-vdW against rev-vdW-DF2": {"on_each_member's_sign": {"agree": 4, "disagree": 0}, "on_each_pair's_order": {"agree": 5, "disagree": 0, "too_close_to_tell": 1}, "mean_difference": -0.005, "mean_absolute_difference_as_percent_of_the_mean_size": 7.3, "mean_absolute_difference_in_changes_between_members_as_percent_of_their_mean_size": 30.3}, "RPBE against rev-vdW-DF2": {"on_each_member's_sign": {"agree": 4, "disagree": 0}, "on_each_pair's_order": {"agree": 4, "disagree": 0, "too_close_to_tell": 2}, "mean_difference": -0.0175, "mean_absolute_difference_as_percent_of_the_mean_size": 7.9, "mean_absolute_difference_in_changes_between_members_as_percent_of_their_mean_size": 29.3}}}]}